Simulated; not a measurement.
{"formula": "TiPd4Pt3", "space_group": "Immm", "property": "optical response and colour of a metal", "method": {"name": "r²SCAN", "program": "dft", "known_error": "In our tests on 21 metals, its reflectance near 633 nm missed the measured one by 4 percentage points in the median, but by 19 to 28 in copper, TiN and AuAl₂, and in an earlier test by 38 in VN."}, "notes": ["The spectrum is that of independent particles, without local fields or spin–orbit coupling. The free electrons' damping isn't calculated, but taken as 0.1 eV. The transitions between bands are smeared by 0.1 eV, and their lifetimes, which would smooth peaks and dips, are left out.", "A reflectance is a flat surface's at normal incidence, and the colour is that of its mirror reflection in daylight. They and ε are means over polarisations. The film is free-standing and has that mean ε, and the sunlight is AM1.5G. The sphere is far smaller than the wavelength, and a value for a range is a mean over photon energy.", "The lowest plasmon is taken as the first energy at which ε₁ rises through zero with an ε₂ under 2, or under 5 if that zero is sharp."], "values": {"unscreened_plasma_energy_of_free_electrons_eV": 4.12, "least_unscreened_plasma_energy_over_polarisations_eV": 3.11, "polarisation_of_plasmon_and_onset": "along b", "lowest_plasmon_eV": null, "interband_onset_eV": null, "reflectance_percent": {"450 nm": 67, "550 nm": 68, "633 nm": 71, "650 nm": 71}, "permittivity_at_633_nm": {"ε1": -16, "ε2": 33}, "interband_ε2": {"0.5 eV": 76, "0.75 eV": 70, "1 eV": 68, "1.25 eV": 58, "1.5 eV": 56, "2 eV": 31, "3 eV": 17, "5 eV": 4.8}, "plasmonic_quality_−ε1/ε2_at_633_nm": 0.48, "colour_CIELAB": {"L*": 86, "a*": 2, "b*": 1, "C*": 2}, "sunlight_absorbed_by_an_opaque_piece_percent": 30, "daylight_through_a_10_nm_film_percent": 14, "width_of_hyperbolic_range_eV": 0.0, "absorption_of_a_small_sphere_in_water_um2_per_um3": {"400 to 700 nm": 10, "700 to 1350 nm": 2.5}, "mean_interband_ε2_from_800_to_2500_nm": 65}, "structure": {"cell": {"a": 3.902, "b": 3.943, "c": 15.586}, "sites": [["Ti", "2a", 0, 0, 0], ["Pd", "4i", 0, 0, 0.2525], ["Pd", "4j", 0.5, 0, 0.122], ["Pt", "2c", 0.5, 0.5, 0], ["Pt", "4j", 0.5, 0, 0.3798]], "relaxed_in": "r²SCAN", "starting_structure": "a guess, made by putting other elements into another crystal's structure, and relaxing or resizing it with learned potentials"}, "ground_state": {"method": "r²SCAN", "program": "dft", "energy_above_hull_meV_per_atom": 0, "magnetic_order": "none"}, "notes_on_the_results": {"notes": ["The free electrons' plasma energy is 4.12 eV (4.5 along a, 4.6 along b and 3.1 along c). The plasmon is given for light polarised along b, where the crystal conducts best. That polarisation's ε₁ first rises through zero at 8.45 eV, but with an ε₂ of 2.7 that is too damped to count as a plasmon. With such a loss a zero counts only if its width is under a fifth of its energy, and this one's width is 6.67 eV. That polarisation has no plasmon up to 24 eV.", "For light polarised along b, the ε₂ of the transitions between bands is already over 1 at 0.3 eV, the lowest energy that is looked at, so no onset is given.", "At 633 nm, depending on the polarisation, it reflects 74% along a, 69% along b and 70% along c, a contrast of 5 points.", "The absorption of a small sphere of it in water has no strong, clear peak between 0.5 and 5 eV, but rises to 110 μm² per μm³ by 5 eV. The sphere's plasmon needs ε₁ near −3.5 and a small ε₂.", "From 0.47 eV to 1.45 eV, ε₁ is negative for one polarisation and positive for another. But to count as hyperbolic it has to be larger in size than ε₂ in both, and no such range is 0.05 eV wide. Within that stretch it comes nearest at 1.08 eV, where ε is −3.0 + 67i along a, −17 + 60i along b and 23 + 76i along c."]}, "run_times": {"this_property": ["r²SCAN single point with independent-particle optics (8 atoms, 512 k-points, 77 empty bands, k·p interpolation between the k-points): 27 min on 4 vCPUs (AMD EPYC)."]}}